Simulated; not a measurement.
{"formula": "BaCu12Si6", "space_group": "R-3m", "property": "electric field gradients and quadrupole couplings", "method": {"name": "r²SCAN", "program": "dft", "known_error": "In our tests on 74 crystals, 83 quadrupole couplings of various elements lay typically 10% from the measured ones, and within 25% four times in five, though small ones can be far off."}, "notes": ["The gradients are for atoms at rest. Vzz is the tensor's principal value of largest size. A coupling is the size of eQVzz/h, for the isotope's tabulated quadrupole moment Q (Stone, IAEA, INDC(NDS)-0833, 2021). A site's number counts its element's sites in the structure's order."], "caution": "Some of these results are doubtful; see the notes after them.", "structure": {"cell": {"a": 11.28, "c": 7.62}, "sites": [["Ba", "3a", 0, 0, 0], ["Cu", "18g", 0.3265, 0, 0.5], ["Cu", "18h", 0.0939, 0.9061, 0.3666], ["Si", "18h", 0.1338, 0.8662, 0.6893]], "relaxed_in": "r²SCAN", "starting_structure": "a calculated one from the Alexandria database"}, "values": {"sites": {"Ba": {"Vzz_1e21_V_per_m2": -13.0, "asymmetry": 0.0, "isotope": "137Ba", "quadrupole_coupling_size_MHz": 74.0, "highest_NQR_line_MHz": 37.0}, "Cu1": {"Vzz_1e21_V_per_m2": 1.42, "asymmetry": 0.01, "Vzz_axis": "at right angles to c", "isotope": "63Cu", "quadrupole_coupling_size_MHz": 7.54, "highest_NQR_line_MHz": 3.77}, "Cu2": {"Vzz_1e21_V_per_m2": -1.3, "asymmetry": 0.72, "Vzz_axis": "at right angles to c", "isotope": "63Cu", "quadrupole_coupling_size_MHz": 6.93, "highest_NQR_line_MHz": 3.75}, "Si": {"Vzz_1e21_V_per_m2": -2.92, "asymmetry": 0.32}}}, "ground_state": {"method": "r²SCAN", "program": "dft", "energy_above_hull_meV_per_atom": 81, "magnetic_order": "none"}, "notes_on_the_results": {"notes": ["By Löwdin's projections, Cu1's d orbitals hold 9.71 electrons, and dxy + dx²−y² − (dxz + dyz)/2 − dz² is −0.05, with z along the axis of Vzz; Cu2's d orbitals hold 9.75 electrons, and dxy + dx²−y² − (dxz + dyz)/2 − dz² is +0.08, with z along the axis of Vzz. These counts move charge from anions to cations, so they compare only between sites with like neighbours, and to about 0.03 electron. A positive imbalance makes Vzz more positive, but uneven p orbitals, which aren't counted, often outweigh it.", "At Ba and Si, a coarser mesh of k-points may change the gradient by up to a quarter, or by 0.04 × 10²¹ V/m² where it is small."]}, "run_times": {"this_property": ["r²SCAN single point with electric field gradients, 2 runs (19 atoms): 20 s (7×7×7 k-mesh) and 34 s (9×9×9 k-mesh) on 16 vCPUs (Intel Xeon).", "r²SCAN single point (19 atoms, 7×7×7 k-mesh): 36 s on 16 vCPUs (Intel Xeon).", "Together these used 24 vCPU-minutes."]}}